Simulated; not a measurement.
{"formula": "Ca2RhPdZn", "space_group": "Imm2", "property": "optical response and colour of a metal", "method": {"name": "r²SCAN", "program": "dft", "known_error": "In our tests on 21 metals, its reflectance near 633 nm missed the measured one by 4 percentage points in the median, but by 19 to 28 in copper, TiN and AuAl₂, and in an earlier test by 38 in VN."}, "notes": ["The spectrum is that of independent particles, without local fields or spin–orbit coupling. The free electrons' damping isn't calculated, but taken as 0.1 eV. The transitions between bands are smeared by 0.1 eV, and their lifetimes, which would smooth peaks and dips, are left out.", "A reflectance is a flat surface's at normal incidence, and the colour is that of its mirror reflection in daylight. They and ε are means over polarisations. The film is free-standing and has that mean ε, and the sunlight is AM1.5G. The sphere is far smaller than the wavelength, and a value for a range is a mean over photon energy.", "The lowest plasmon is taken as the first energy at which ε₁ rises through zero with an ε₂ under 2, or under 5 if that zero is sharp. The strongest peak of energy loss can lie far higher. Over 8 eV ε₁ often grazes zero, so the plasmon can be many eV wide, and another zero could have counted. Its energy hasn't been tested against measurement."], "structure": {"cell": {"a": 4.139, "b": 8.659, "c": 5.747}, "sites": [["Ca", "4d", 0, 0.2995, 0], ["Rh", "2a", 0, 0, 0.259], ["Pd", "2a", 0, 0, 0.7407], ["Zn", "2b", 0, 0.5, 0.5133]], "relaxed_in": "r²SCAN", "starting_structure": "a calculated one from the Open Quantum Materials Database"}, "values": {"unscreened_plasma_energy_of_free_electrons_eV": 4.63, "least_unscreened_plasma_energy_over_polarisations_eV": 3.86, "polarisation_of_plasmon_and_onset": "along a", "lowest_plasmon_eV": 8.91, "interband_onset_eV": null, "reflectance_percent": {"450 nm": 45, "550 nm": 47, "633 nm": 51, "650 nm": 51}, "permittivity_at_633_nm": {"ε1": -1.6, "ε2": 12}, "interband_ε2": {"0.5 eV": 42, "0.75 eV": 29, "1 eV": 17, "1.25 eV": 15, "1.5 eV": 14, "2 eV": 12, "3 eV": 10, "5 eV": 4.0}, "plasmonic_quality_−ε1/ε2_at_633_nm": 0.13, "colour_CIELAB": {"L*": 75, "a*": 2, "b*": 3, "C*": 3}, "sunlight_absorbed_by_an_opaque_piece_percent": 45, "daylight_through_a_10_nm_film_percent": 36, "width_of_hyperbolic_range_eV": 0.0, "absorption_of_a_small_sphere_in_water_um2_per_um3": {"400 to 700 nm": 21, "700 to 1350 nm": 7.8}, "mean_interband_ε2_from_800_to_2500_nm": 22}, "ground_state": {"method": "r²SCAN", "program": "dft", "energy_above_hull_meV_per_atom": 0, "magnetic_order": "none"}, "notes_on_the_results": {"notes": ["The free electrons' plasma energy is 4.63 eV (5.2 along a, 3.9 along b and 4.8 along c). The plasmon is given for light polarised along a, where the crystal conducts best. With the transitions between bands, the lowest plasmon lies at 8.91 eV, where that polarisation's ε₁ rises through zero and ε₂, with the free electrons' part, is 1.6. By axis, the lowest plasmons are: none under 8 eV along a, none under 8 eV (a zero at 1.12 eV is too damped) along b and 7.08 eV (a zero at 1.92 eV is too damped) along c.", "Up to 8 eV, the mean ε₂ of the transitions between bands has a local peak of 42 at 0.5 eV. For light polarised along a, the ε₂ of the transitions between bands is already over 1 at 0.3 eV, the lowest energy that is looked at, so no onset is given. A clear window, in which it stays under 1 just above the plasmon, is looked for only where the plasmon lies under 5 eV.", "At 633 nm, by axis, ε is −8.8 + 12i along a, 3.6 + 12i along b and 0.27 + 13i along c. Depending on the polarisation, it reflects 64% along a, 42% along b and 47% along c, a contrast of 23 points by the unrounded values.", "The absorption of a small sphere of it in water has no strong, clear peak between 0.5 and 5 eV, but rises to 111 μm² per μm³ by 5 eV. The sphere's plasmon needs ε₁ near −3.5 and a small ε₂.", "From 1.12 eV to 3.93 eV, ε₁ is negative for one polarisation and positive for another, and that is the widest of several such stretches. But to count as hyperbolic it has to be larger in size than ε₂ in both, and no such range is 0.05 eV wide. Within that stretch it comes nearest at 1.48 eV, where ε is −21 + 22i along a, 6.8 + 9.1i along b and −3.0 + 16i along c."]}, "run_times": {"this_property": ["r²SCAN single point with independent-particle optics (5 atoms, 576 k-points, 51 empty bands): 14 min on 4 vCPUs (AMD EPYC)."]}}